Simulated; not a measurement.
{"material": "amorphous La₅₈Nb₄₂ oxide", "nominal_atomic_percent": {"La": 19.86, "Nb": 14.38, "O": 65.75}, "how_its_cells_were_made": "The learned potential PET-MAD-S 1.6 cooled 6 melts of about 99 atoms (starting temperature 3400 to 4300 K) at 75 to 94 K/ps, with its pressure corrected to DFT's, to 45% of their starting temperature, and then to 300 K in a few ps. VASP, in r²SCAN+rVV10 without spin, then relaxed each glass's atoms and volume at 0 K. Springs kept the hot anions from pairing. So fast a quench leaves more disorder than a real glass has, and the composition may really crystallise or unmix.", "cell": "Number 5 of 6. One cell's values scatter about the glass's.", "atoms_in_the_cell": {"La": 20, "Nb": 14, "O": 65}, "structure": {"method": "A learned potential's quench, last relaxed in r²SCAN+rVV10 by our DFT code.", "cubic_cell_side_angstrom": 11.373, "positions_angstrom": {"La": [[10.97, 5.64, 4.62], [10.81, 9.76, 5.56], [0.17, 9.15, 1.58], [5.16, 9.29, 1.91], [1.74, 3.92, 1.73], [2.87, 3.76, 5.29], [4.88, 1.83, 2.89], [3.88, 9.5, 8.93], [4.92, 4.01, 11.18], [7.47, 4.08, 5.7], [1.8, 4.41, 8.87], [8.96, 1.74, 8.34], [8.41, 3.33, 1.64], [5.05, 6.04, 7.88], [7.01, 8.19, 5.21], [4.49, 10.82, 5.5], [1.5, 0.7, 7.85], [4.98, 2.29, 7.68], [10.84, 9.19, 9.15], [2.77, 7.59, 4.06]], "Nb": [[8.02, 10.96, 3.21], [7.48, 6.89, 10.37], [8.62, 10.3, 0.09], [1.75, 7.43, 7.26], [2.51, 7.25, 11.24], [6.06, 0.66, 11.09], [1.76, 0.22, 3.69], [2.51, 0.77, 0.22], [9.23, 6.69, 7.23], [7.18, 9.78, 8.27], [10.25, 2.28, 4.47], [5.5, 5.41, 3.08], [8.2, 7.15, 2.18], [10.88, 3.1, 10.79]], "O": [[11.08, 7.23, 7.82], [5.57, 6.75, 1.77], [7.25, 3.01, 7.67], [8.06, 0.58, 10.65], [9.68, 5.01, 6.65], [0.86, 8.12, 10.88], [4.09, 4.25, 9.07], [1.03, 9.67, 3.64], [9.04, 3.11, 10.61], [5.98, 10.52, 9.81], [10.73, 11.02, 7.58], [3.85, 0.04, 7.67], [3.45, 2.35, 0.87], [4.6, 1.82, 5.21], [8.62, 10.21, 4.79], [3.52, 11.04, 3.26], [7.01, 10.8, 1.24], [6.53, 3.77, 3.37], [2.38, 11.14, 10.03], [1.47, 11.31, 1.52], [11.13, 0.61, 4.08], [2.84, 5.37, 0.06], [3.49, 7.82, 6.67], [0.22, 4.77, 10.72], [6.22, 11.22, 3.68], [9.21, 2.1, 5.93], [7.36, 8.75, 2.94], [1.55, 9.27, 7.93], [1.99, 11.35, 5.53], [10.81, 2.98, 1.37], [8.93, 6.67, 9.28], [1.68, 5.36, 3.64], [1.32, 2.13, 11.02], [9.46, 3.93, 3.76], [0.94, 7.72, 5.5], [6.39, 5.44, 10.03], [2.23, 2.09, 3.38], [10.47, 10.45, 11.13], [2.58, 6.9, 9.1], [8.54, 8.77, 7.34], [2.27, 7.73, 1.72], [7.91, 8.27, 0.47], [7.37, 0.09, 7.64], [4.45, 11.37, 0.63], [8.53, 9.46, 9.76], [5.79, 9.27, 7.07], [7.31, 6.32, 6.81], [9.35, 10.16, 1.97], [10.0, 7.22, 2.53], [5.19, 1.86, 10.01], [6.39, 2.2, 0.93], [8.65, 1.37, 3.14], [4.57, 6.0, 4.52], [1.86, 5.5, 6.8], [5.1, 4.33, 6.45], [2.5, 2.72, 7.35], [11.23, 2.5, 8.95], [7.99, 5.75, 0.86], [7.44, 6.21, 3.7], [3.96, 8.38, 11.1], [0.31, 3.27, 5.08], [4.16, 4.27, 2.39], [6.34, 7.93, 9.31], [9.56, 7.44, 5.5], [4.82, 8.77, 4.15]]}}, "density": {"method": "The volume that VASP's r²SCAN+rVV10 gave after the learned potential's quench.", "known_error": "It was 4% from the measured density (root mean square) in 45 oxide glasses and dense films.", "g_per_cm3": 5.78}, "thermal_conductivity": {"method": "Calculated by the harmonic theory of Allen and Feldman, in r²SCAN+rVV10 without spin, by our plane-wave PAW DFT code. That relaxed the cell's atoms again at its volume, to 0.003 eV/Å, and found its force constants by perturbation theory, at 500 eV and Γ. They were interpolated to 4×4×4 wavevectors, with the long-ranged forces of the Born charges. A mode's diffusivity sums its couplings to the others by the heat flux, and we gave that sum's delta function a Gaussian's standard deviation of 0.95 meV, which is four spacings of the lower half of the modes. The modes have Bose–Einstein statistics, and the structure is frozen at every temperature. Anharmonicity, the long free paths of sound waves, any electrons' heat and a film's interfaces are left out.", "known_error": "It usually reads low, and it failed its check on films. For about 55 bulk oxide glasses at room temperature, it gave a median 0.8 of the measured value, and 0.65 to 1.1 for eight in ten. About a quarter of those were measured as diffusivities, which we multiplied by our own heat capacities. For 19 oxide and nitride films the median was 0.8 too, but that range was 0.5 to 1.6, and it predicted the changes between one laboratory's films no better than assuming none. In–Zn and In–Ga–Zn oxides read 0.45 to 0.75, and no oxide of Hf or Zr could be checked. Other temperatures are nearly unchecked, and the cold values can be much lower still, as Si₃N₄'s was at 100 K.", "at_300_k_w_per_m_k": 0.715, "along_x_y_and_z_at_300_k_w_per_m_k": [0.732, 0.658, 0.756], "by_temperature_w_per_m_k": {"100 K": 0.388, "150 K": 0.516, "200 K": 0.607, "250 K": 0.67, "300 K": 0.715, "400 K": 0.771, "500 K": 0.802, "600 K": 0.821}}, "dielectric_response": {"method": "Perturbation theory in r²SCAN+rVV10 by our DFT code, on a shifted 2×2×2 mesh, with the ions' part from the harmonic modes at Γ. One soft mode can dominate that part in a cell.", "known_error": "These weren't themselves checked against measurements. In 356 oxide cells both constants were a median 2% above those of a method in VASP, whose static constant erred by about 25% against measured oxides. That one was 1.6 to 1.8 times too high for five of nine films with much La or Zr, and only 0.4 to 0.6 of the four highest measured constants, those of Nb₂O₅, SrTa₂O₆, LaLuO₃ and a bismuth borate.", "electronic_dielectric_constant": 4.43, "static_dielectric_constant": 28.9, "mean_born_charges_e": {"La": 4.29, "Nb": 5.6, "O": -2.53}}, "run_times": ["r²SCAN+rVV10 relaxation, perturbation theory with a field and Allen–Feldman sums in our DFT code (99 atoms): 630 s on 16 vCPUs (AMD EPYC)."]}